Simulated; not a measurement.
{"formula": "MgZnTeSe", "space_group": "R3m", "property": "point defect", "of": {"defect": "Se on Te's site"}, "method": {"name": "HSE06 supercell at one k-point, with the atoms held where r²SCAN+rVV10 left them after a search in PBEsol, and corrected for its size", "program": "VASP 6.6.1, with our DFT code for the band gap and the permittivities, and pydefect 0.10.1 for the correction"}, "notes": ["Charges from +2 to −2 were calculated, in a supercell of 48 atoms whose images lie 11.3 Å apart. There, at one mean-value k-point, away from Γ, VASP relaxed 15 defect structures with PBEsol, and then, with r²SCAN+rVV10, the best at each charge that the defect held. A relaxation stops, often at its first step in the second functional, once it is predicted to gain under 4 meV more in the first or 8 meV in the second, and that gain is counted. One that runs out of steps may have up to 50 meV left. The size correction (after Kumagai and Oba) uses a static permittivity of 8.4.", "An electron that might trap itself beside it wasn't sought. Only the nearest neighbours are listed, so longer bonds may be left out.", "The remaining notes are on the crystal's structure and ground state.", "The gap in r²SCAN+rVV10 is typically 20 to 30% too narrow, by our tests.", "With spin–orbit coupling a gap in r²SCAN+rVV10 is usually too narrow, so it needn't be nearer the real one than the gap without."], "caution": "Some of these results are doubtful; see the notes after them.", "values": {"host_band_gap_eV": 2.54, "stable_charges": [0], "transition_levels": []}, "structure": {"cell": {"a": 4.263, "c": 20.817}, "sites": [["Mg", "3a", 0, 0, 0], ["Zn", "3a", 0, 0, 0.4881], ["Te", "3a", 0, 0, 0.8654], ["Se", "3a", 0, 0, 0.37]], "relaxed_in": "r²SCAN+rVV10", "starting_structure": "a calculated one, made by putting other elements into a structure from the Materials Project or the Crystallography Open Database and relaxing it with the learned potential PET-OMat"}, "ground_state": {"method": "r²SCAN+rVV10", "program": "our DFT code", "energy_above_hull_meV_per_atom": 38, "magnetic_order": "none"}, "notes_on_the_results": {"notes": ["VASP then ran HSE06 on one of the defect's structures and on the perfect cell, with the atoms held. Those are the states that were stable in r²SCAN or might become so, and the hybrid hasn't tested any other charge. The valence-band top is the perfect cell's highest level, moved by r²SCAN's step from its k-point to the true top, and the gap of 2.5 eV is HSE06's by our DFT code. These values leave out spin–orbit coupling, which narrows the ground state's gap by 0.25 eV.", "The defect is neutral at every Fermi level, with no level found in the gap. No positive state was found to be stable in the gap. No negative state was found to be stable in the gap.", "Counting from the valence-band top, the study from r²SCAN+rVV10's energies, in the same gap, has no level in the gap.", "At a charge of 0, it has 3 Zn at 2.49 Å and 1 Mg at 2.63 Å, where Te had 3 Zn at 2.63 Å and 1 Mg at 2.80 Å.", "HSE06 often makes so wide a gap too narrow, by a few tenths of an eV or, in the widest, by over 2 eV, so levels may lie further from one edge or both than is given, and one just inside the true gap may be missed."], "on_the_method": {"known_error": "This sort of defect wasn't checked systematically, but donors' levels deeper than 0.1 eV were 0.3 eV from measured ones on average, and anion vacancies' 0.5 eV."}}, "run_times": {"this_property": ["Our DFT code, r²SCAN single point, 2 runs (4 atoms): 8 s (108 k-points) and 24 s (392 k-points) on 4 vCPUs.", "Our DFT code, r²SCAN single point with band energies, 2 runs (4 atoms, 108 k-points): 4 s (bands at 3 k-points) and 12 s (bands at 68 k-points) on 4 vCPUs (Intel Xeon).", "Our DFT code, HSE06 single point (4 atoms, 108 k-points): 14 s on 16 vCPUs (AMD EPYC).", "Our DFT code, r²SCAN single point with band energies (4 atoms, 196 k-points, bands at 4 k-points): 7 s on 4 vCPUs (AMD EPYC).", "Our DFT code, r²SCAN DFPT Γ-point phonons, permittivity and Born charges with their ground state (4 atoms, 196 k-points, further k-points of its own for the field's response): 57 s on 4 vCPUs (AMD EPYC).", "pydefect, finite-size charge corrections, 12 runs: 2 to 3 s each on 4 vCPUs (AMD EPYC), summing to 30 s.", "Its runs, timed or not, include those on the perfect crystal, and the semilocal search for the defect's structures."]}}